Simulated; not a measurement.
{"formula": "Ca2ZrIr3", "space_group": "P6_3/mmc", "property": "electron–phonon coupling and superconductivity", "method": {"name": "Harmonic phonons and their coupling to the electrons by linear response in PBEsol, with spin–orbit coupling, and then the isotropic Eliashberg equations, with an assumed μ* of 0.13, the conventional value (arXiv:cond-mat/9604124), which we take at the phonons' root mean square energy", "program": "dft", "known_error": "In our tests on 11 heavy superconductors it gave 0.4 to 3.4 times the measured transition temperatures, and typically 0.8 times."}, "notes": ["The mesh of phonons stands for a supercell 11 Å wide. The electrons' smearing of 0.4 eV, with which the phonons were calculated, can hide a weak charge-density wave. For the sums over the Fermi surface, the phonons and their coupling were interpolated onto a much denser mesh.", "Our own script gets the gap at 0 K, which is Δ and not 2Δ, from the isotropic transition by Mitrović's fit, the coherence length from that gap, and the penetration depth from λ and the plasma energy, as means over directions for a crystal without defects.", "It's in PBEsol since we don't run r²SCAN's linear response with spin–orbit coupling."], "caution": "Some of these results are doubtful; see the notes after them.", "structure": {"cell": {"a": 5.716, "c": 8.215}, "sites": [["Ca", "4f", "1/3", "2/3", 0.0702], ["Zr", "2a", 0, 0, 0], ["Ir", "6h", 0.8232, 0.6464, 0.25]], "relaxed_in": "r²SCAN", "starting_structure": "a guess, made by putting other elements into another crystal's structure, and relaxing or resizing it with learned potentials"}, "values": {"electron_phonon_coupling_lambda": 1.34, "lambda_by_the_element_that_moves": {"Ca": 0.1, "Zr": 0.1, "Ir": 1.14}, "three_lowest_branches_share_of_lambda_percent": 37, "most_strongly_coupled_share_of_the_zone_that_gives_half_of_lambda_percent": 36, "superconducting_temperature_K": 9.9, "superconducting_temperature_at_other_mu_star_K": {"0.10": 11, "0.16": 8.6}, "superconducting_temperature_anisotropic_K": 10, "superconducting_temperature_by_mcmillans_formula_K": 9.6, "superconducting_temperature_by_allen_and_dynes_formula_K": 10, "superconducting_gap_meV": 1.8, "gap_spread_percent": 76, "london_penetration_depth_nm": 120, "coherence_length_nm": 12, "sommerfeld_coefficient_with_phonon_enhancement_mJ_per_K2_per_mol_of_formula_units": 29, "states_of_both_spins_at_fermi_level_per_eV_per_atom": 0.89, "plasma_energy_eV": 2.6, "root_mean_square_fermi_speed_1e6_m_per_s": 0.24, "coupling_weighted_logarithmic_mean_phonon_energy_meV": 9.0, "coupling_weighted_root_mean_square_phonon_energy_meV": 11, "lambda_times_mean_square_phonon_energy_meV2": 160, "phonon_energy_below_which_half_of_lambda_lies_meV": 7.8, "highest_phonon_energy_meV": 32}, "ground_state": {"method": "r²SCAN", "program": "dft", "energy_above_hull_meV_per_atom": 0, "magnetic_order": "none"}, "notes_on_the_results": {"notes": ["The values aren't for the structure given, but for the one to which it relaxes again in PBEsol without spin–orbit coupling, where its volume is 2.3% smaller.", "The density of states is averaged over much less than 0.1 eV, and a mean over that range differs from it.", "The anisotropic transition temperature is from equations that let the gap vary over the Fermi surface, and follow the density of states away from the Fermi level. At a quarter of that temperature, the middle 90% of the states at the Fermi level have gaps of 0.95 to 2.26 meV, a spread of 76% of their mean.", "With an eighth of the points on the mesh for the Fermi surface, λ comes out 3% higher, and the transition 0.4 K higher. The density of states on the mesh for the Fermi surface is 4% above the converged one, so λ is probably about as much too high. The figure that is given for the states at the Fermi level is the converged one, and not the mesh's. The phonons' own mesh wasn't refined.", "Its λ is over 1.3, and one so large is often overstated. In our test, three compounds with one got about two to three times the λ that measurements give."]}, "run_times": {"this_property": ["PBEsol single point, 2 runs (12 atoms): 6 s (48 k-points) and 15 s (486 k-points) on 4 vCPUs (Intel Xeon).", "PBEsol relaxation (12 atoms, 245 k-points, 6 steps): 22 s on 4 vCPUs (Intel Xeon).", "PBEsol+SOC DFPT electron–phonon coupling with its ground state, Boltzmann resistivity and Eliashberg equations (12 atoms, 6×6×6 k-mesh, 2×2×2 q-mesh, 16×16×16 fine k- and q-mesh): 66 min on 60 vCPUs (Intel Xeon).", "Together these used 66 vCPU-hours."]}}